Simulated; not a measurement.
{"formula": "LaPt6Ge3Si", "space_group": "P-6m2", "property": "electric field gradients and quadrupole couplings", "method": {"name": "r²SCAN", "program": "dft", "known_error": "These runs use's own PAW data, which differ from the ground state's."}, "notes": ["The gradients are for atoms at rest. Vzz is the tensor's principal value of largest size. A coupling is the size of eQVzz/h, for the isotope's tabulated quadrupole moment Q (Stone, IAEA, INDC(NDS)-0833, 2021). A site's number counts its element's sites in the structure's order.", "Spin–orbit coupling is left out, which can move the gradients at and beside Pt. In our tests it moved some heavy elements' by next to nothing, and Bi's in Bi₂Se₃ by over half."], "caution": "Some of these results are doubtful; see the notes after them.", "values": {"sites": {"La": {"Vzz_1e21_V_per_m2": -6.37, "asymmetry": 0.0, "isotope": "139La", "quadrupole_coupling_size_MHz": 31.7, "highest_NQR_line_MHz": 6.8}, "Pt1": {"Vzz_1e21_V_per_m2": -5.08, "asymmetry": 0.19, "Vzz_axis": "at right angles to c"}, "Pt2": {"Vzz_1e21_V_per_m2": -14.4, "asymmetry": 0.18, "Vzz_axis": "at right angles to c"}, "Ge": {"Vzz_1e21_V_per_m2": -6.26, "asymmetry": 0.78, "isotope": "73Ge", "quadrupole_coupling_size_MHz": 29.7, "highest_NQR_line_MHz": 4.69}, "Si": {"Vzz_1e21_V_per_m2": 0.03}}}, "structure": {"cell": {"a": 7.239, "c": 4.036}, "sites": [["La", "1a", 0, 0, 0], ["Pt", "3j", 0.5308, 0.4692, 0], ["Pt", "3k", 0.1999, 0.8001, 0.5], ["Ge", "3k", 0.8066, 0.1934, 0.5], ["Si", "1c", "1/3", "2/3", 0]], "relaxed_in": "r²SCAN", "starting_structure": "a calculated one from the Open Quantum Materials Database"}, "ground_state": {"method": "r²SCAN", "program": "dft", "energy_above_hull_meV_per_atom": 67, "magnetic_order": "none"}, "notes_on_the_results": {"notes": ["By Löwdin's projections in the DFT code, Pt1's d orbitals hold 9.01 electrons, and dxy + dx²−y² − (dxz + dyz)/2 − dz² is −0.11, with z along the axis of Vzz; Pt2's d orbitals hold 9.00 electrons, and dxy + dx²−y² − (dxz + dyz)/2 − dz² is +0.02, with z along the axis of Vzz. These counts move charge from anions to cations, so they compare only between sites with like neighbours, and to about 0.03 electron. A positive imbalance makes Vzz more positive, but uneven p orbitals, which aren't counted, often outweigh it.", "The gradient at Pt1 and Pt2 is what is left of large parts that cancel.", "At La, Ge and Si, a coarser mesh of k-points may change the gradient by up to a quarter, or by 0.04 × 10²¹ V/m² where it is small.", "We haven't compared a gradient at Pt1 and Pt2 with measurement, so the known error doesn't cover it.", "At Si the asymmetry comes out as 0.00. Only Vzz is given as a value, and it shows only that the gradient is near zero, since in a metal so small a one may be mostly the k-mesh's noise."]}, "run_times": {"this_property": ["r²SCAN single point with electric field gradients (11 atoms, 1,296 k-points): 78 s on 4 vCPUs (Intel Xeon).", "r²SCAN single point with electric field gradients on a coarser k-mesh as a check (11 atoms, 588 k-points): 95 s on 4 vCPUs (Intel Xeon).", "r²SCAN single point (11 atoms, 588 k-points): 51 s on 4 vCPUs (Intel Xeon).", "Together these used 15 vCPU-minutes."]}}